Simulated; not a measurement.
{"formula": "Bi2CuRuO6", "space_group": "P2_1/c", "property": "relaxed structure and formation energy", "method": {"name": "r²SCAN+U (U = 3 eV on Cu)", "program": "dft", "known_error": "On oxides, oxysalts and halides of mono- and divalent Cu in our tests, each left out of the fit of its elements' energies, it missed measured formation enthalpies by 0.02 eV per atom on average. Its competing phases and elements may have used any of our builds. Put on one zero, their energies agreed within 0.13 meV per atom in nine of ten, but about one magnetic run in fifty ended in another state."}, "notes": ["The values with spin–orbit coupling rest on a further run, with no atom moved and the spins started along c. All the others leave it out. In our tests on four compounds of Pb, formation energies lay 0.12 eV per atom below measured enthalpies on average without the coupling, and 0.03 below with it.", "The hull is built from a list of measured and predicted phases of these elements, in the same method. Most of those were relaxed by a learned potential and then loosely by DFT, which in a few left the potential's cell as it was.", "The energies of the metals with a U, and of O₂, F₂ and Cl₂, each have a shift that is fitted to measured formation enthalpies.", "A label such as O1 counts that element's sites, in the structure's order.", "Our list of phases has no other structure of this formula, so none was compared.", "Its two gaps alone don't show whether spin–orbit coupling has inverted the bands.", "With spin–orbit coupling a gap in r²SCAN+U is usually too narrow, unless the bands are inverted, so it needn't be nearer the real one than the gap without.", "The magnetic orders were compared without spin–orbit coupling, which is strong on Ru, and can change which is lowest.", "r²SCAN+U can choose the wrong magnetic order, or give one to a crystal that really has none."], "caution": "Some of these results are doubtful; see the notes after them.", "structure": {"cell": {"a": 5.493, "b": 6.131, "c": 9.166, "beta": 125.37}, "sites": [["Bi", "4e", 0.2412, 0.0633, 0.7486], ["Cu", "2a", 0, 0, 0], ["Ru", "2d", 0.5, 0, 0.5], ["O", "4e", 0.1488, 0.1505, 0.459], ["O", "4e", 0.2921, 0.7181, 0.4395], ["O", "4e", 0.3697, 0.0478, 0.2507]], "relaxed_in": "r²SCAN+U (U = 3 eV on Cu)", "before_relaxation": {"source": "a calculated one from the Alexandria database", "space_group": "P2_1/c", "cell": {"a": 5.531, "b": 6.122, "c": 9.31, "beta": 125.9}, "sites": [["Bi", "4e", 0.2393, 0.0684, 0.7481], ["Cu", "2a", 0, 0, 0], ["Ru", "2d", 0.5, 0, 0.5], ["O", "4e", 0.1467, 0.1588, 0.4592], ["O", "4e", 0.2849, 0.712, 0.4427], ["O", "4e", 0.3614, 0.044, 0.2473]]}}, "values": {"formation_energy_eV_per_atom": -1.178, "energy_above_hull_meV_per_atom": 78, "band_gap_eV": 0.27, "gap_is_direct": false, "least_direct_gap_eV": 0.29, "density_g_per_cm3": 8.95, "volume_Å3_per_atom": 12.59, "magnetic_order": "antiferromagnetic", "kind_of_order_is_decided_in_this_method": true, "net_moment_μB_per_formula_unit": 0.0, "formation_energy_with_spin_orbit_eV_per_atom": -1.081, "band_gap_with_spin_orbit_eV": 0.16, "dimensions_of_bonding": 3, "is_polar": false, "nearest_neighbours_Å": {"Ru–O": 1.97, "Cu–O": 2.02, "Bi–O": 2.24}, "neighbours": {"Bi": "8 O at 2.24 to 2.86 Å [1 more O at 3.43 Å]", "Cu": "6 O (2 at 2.02, 2 at 2.39 and 2 at 2.40 Å, the nearest two 180° apart) [CuO₆ octahedron, uneven bonds, angles 81 to 99°]", "Ru": "6 O (4 at 1.97 and 2 at 1.98 Å) [RuO₆ octahedron]", "O1": "1 Ru at 1.97 Å, 3 Bi (1 at 2.28, 1 at 2.46 and 1 at 2.86 Å) and 1 Cu at 2.40 Å", "O2": "1 Ru at 1.97 Å, 3 Bi (1 at 2.36, 1 at 2.68 and 1 at 2.74 Å) and 1 Cu at 2.39 Å", "O3": "1 Ru at 1.98 Å, 1 Cu at 2.02 Å and 2 Bi at 2.24 and 2.48 Å"}, "shortest_distances_of_other_pairs_Å": {"Bi–Cu": 3.26, "Bi–Ru": 3.27, "Cu–Ru": 3.74, "Bi–Bi": 3.8}, "lowest_mixture_of_other_formulas": [{"formula": "Bi2CuO4", "space_group": "P4/ncc", "share_of_atoms": 0.7, "formation_energy_eV_per_atom": -1.241, "structure_is_from": "the Materials Project"}, {"formula": "RuO2", "space_group": "P4_2/mnm", "share_of_atoms": 0.3, "formation_energy_eV_per_atom": -1.292, "structure_is_from": "the Materials Project"}], "energy_above_that_mixture_meV_per_atom": 78}, "notes_on_the_results": {"notes": ["DFT reaches this structure both by itself and after a learned potential has taken the relaxation's first steps. No distortion of lower symmetry was looked for, except any that an order of spins or orbitals brings, so the crystal may be unstable against one.", "Through its 8 O, Bi shares faces with 1 Cu and 1 Ru, edges with 4 Bi, 2 Cu and 2 Ru, and corners with 6 Bi, 1 Cu and 1 Ru. Through its 6 O, Cu shares faces with 2 Bi, edges with 4 Bi, and corners with 2 Bi and 6 Ru. Through its 6 O, Ru shares faces with 2 Bi, edges with 4 Bi, and corners with 2 Bi and 6 Cu.", "The formation energy is relative to rhombohedral Bi, Cu's fitted energy, hcp Ru and O₂'s fitted energy.", "Occupations of the d shells' natural orbitals, out of 1 for each spin, with U = 3 eV on Cu: Cu, majority 0.99 × 3, 0.98, 0.94 and minority 0.99 × 4, 0.90.", "The band gap is indirect, from the zone-boundary point k = (0, 0.5, 0.5) to Γ. The least direct gap lies at the zone-boundary point k = (0, 0.5, 0.5). Here k is in the reciprocal axes of the conventional cell.", "The crystal has moments on Ru, which has no U, and in our tests on such compounds so narrow a gap in r²SCAN+U was typically a seventh of HSE06's."]}, "run_times": {"relaxation_and_ground_state": ["The learned potential PET-MAD, first guess at the structure, which DFT may not use (20 atoms): 16 s on 4 vCPUs (AMD EPYC).", "r²SCAN+U single point, 4 runs (20 atoms, 36 k-points, spin-polarised): 25 to 27 s each on 4 vCPUs (AMD EPYC), summing to 1.7 min.", "r²SCAN+U single point, 28 runs: from 8 s (20 atoms, 120 k-points, light settings) to 61 s (40 atoms, 54 k-points, spin-polarised, light settings) on 16 vCPUs, summing to 15 min.", "r²SCAN+U search for the lowest filling of the orbitals, 2 runs (20 atoms, 12 k-points, spin-polarised, light settings): 1.9 to 3.2 min each on 4 vCPUs (AMD EPYC).", "r²SCAN+U relaxation, 3 runs (20 atoms, spin-polarised): from 23 s (60 k-points, 6 steps) to 98 s (144 k-points, 14 steps) on 16 vCPUs (AMD EPYC), summing to 2.7 min.", "r²SCAN+U single point with band energies, 4 runs (20 atoms, spin-polarised): from 19 s (48 k-points, bands at 14 k-points) to 62 s (144 k-points, bands at 259 k-points) on 16 vCPUs (AMD EPYC), summing to 3.0 min.", "r²SCAN+U+SOC single point with band energies, 2 runs (20 atoms, 48 k-points): 49 s (bands at 14 k-points) and 51 s (with a search for the band edges over many further k-points) on 16 vCPUs (AMD EPYC).", "Together these used 6.3 vCPU-hours."]}}